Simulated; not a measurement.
{"formula": "BaU2B2O10", "space_group": "C2/m", "property": "relaxed structure and formation energy", "method": {"name": "r²SCAN", "program": "dft", "known_error": "On compounds of Pa to Cm in our tests, with or without rVV10, it missed over 50 measured formation enthalpies by 0.07 to 0.08 eV per atom and 147 volumes by 2.2% on average. Its competing phases and elements may have used any of our builds. Put on one zero, their energies agreed within 0.13 meV per atom in nine of ten, but about one magnetic run in fifty ended in another state."}, "notes": ["The values with spin–orbit coupling rest on a further run, with no atom moved. All the others leave it out. With Pa to Cm we haven't tested the coupling's effect on the formation energy against measurement, and it can differ much between functionals and between programs.", "The hull is built from a list of measured and predicted phases of these elements, in the same method. Most of those were relaxed by a learned potential and then loosely by DFT, which in a few left the potential's cell as it was.", "In our tests the cohesive energies of Th to Cm missed by up to 1 eV per atom.", "A label such as U1 counts that element's sites, in the structure's order.", "The formation energy is relative to bcc Ba, α-U, α-rhombohedral B and O₂ molecules.", "Our list of phases has no other structure of this formula, so none was compared.", "Uranium has no stable isotope, so this crystal is radioactive.", "Where empty 5f levels set the gap, that in r²SCAN can be far narrower than a hybrid functional's, and we haven't tested it against measurement.", "With spin–orbit coupling a gap in r²SCAN is usually too narrow, so it needn't be nearer the real one than the gap without."], "structure": {"cell": {"a": 17.19, "b": 8.608, "c": 6.742, "beta": 99.89}, "sites": [["Ba", "4i", 0.1471, 0, 0.5314], ["U", "2a", 0, 0, 0], ["U", "2b", 0, 0.5, 0], ["U", "4i", 0.385, 0, 0.4266], ["B", "4i", 0.2067, 0, 0.1073], ["B", "4i", 0.3119, 0, 0.8936], ["O", "4g", 0, 0.2739, 0], ["O", "4i", 0.0121, 0, 0.7353], ["O", "4i", 0.1273, 0, 0.1078], ["O", "4i", 0.2328, 0, 0.9229], ["O", "4i", 0.256, 0, 0.2852], ["O", "4i", 0.3234, 0, 0.7008], ["O", "4i", 0.3719, 0, 0.055], ["O", "4i", 0.4914, 0, 0.6894], ["O", "8j", 0.1146, 0.289, 0.5782]], "relaxed_in": "r²SCAN", "before_relaxation": {"source": "a calculated one from the Open Quantum Materials Database", "space_group": "C2/m", "cell": {"a": 17.112, "b": 8.473, "c": 6.732, "beta": 98.94}, "sites": [["Ba", "4i", 0.1544, 0, 0.55], ["U", "2a", 0, 0, 0], ["U", "2b", 0, 0.5, 0], ["U", "4i", 0.3857, 0, 0.432], ["B", "4i", 0.2057, 0, 0.1237], ["B", "4i", 0.3113, 0, 0.9045], ["O", "4g", 0, 0.2717, 0], ["O", "4i", 0.0207, 0, 0.7416], ["O", "4i", 0.1268, 0, 0.1308], ["O", "4i", 0.2317, 0, 0.9367], ["O", "4i", 0.2566, 0, 0.2981], ["O", "4i", 0.3227, 0, 0.7106], ["O", "4i", 0.3716, 0, 0.0639], ["O", "4i", 0.4919, 0, 0.6875], ["O", "8j", 0.113, 0.2857, 0.5694]]}}, "values": {"formation_energy_eV_per_atom": -3.117, "energy_above_hull_meV_per_atom": 0, "cohesive_energy_eV_per_atom": 6.7, "band_gap_eV": 2.34, "gap_is_direct": false, "least_direct_gap_eV": 2.37, "density_g_per_cm3": 5.37, "volume_Å3_per_atom": 16.38, "magnetic_order": "none", "formation_energy_with_spin_orbit_eV_per_atom": -3.14, "band_gap_with_spin_orbit_eV": 1.92, "least_direct_gap_with_spin_orbit_eV": 1.92, "dimensions_of_bonding": 3, "is_polar": false, "nearest_neighbours_Å": {"B–O": 1.34, "U–O": 1.82, "Ba–O": 2.58}, "neighbours": {"Ba": "8 O at 2.58 to 3.05 Å", "U1": "6 O (2 at 1.83, 2 at 2.18 and 2 at 2.36 Å, the nearest two 180° apart) [UO₆ octahedron, uneven bonds]", "U2": "6 O (2 at 1.95, 2 at 2.07 and 2 at 2.30 Å) [UO₆ octahedron, uneven bonds, angles 75 to 105°]", "U3": "7 O (2 at 1.82 and 5 at 2.26 to 2.48 Å, the nearest two 178° apart) [distorted UO₇ pentagonal bipyramid]", "B1 and B2": "3 O at 1.34 to 1.41 Å", "O1": "2 U at 1.95 and 2.36 Å (180° apart)", "O2": "1 U at 1.83 Å and 2 Ba at 2.89 and 3.01 Å", "O3 and O5": "1 B at 1.34 to 1.37 Å, 1 U at 2.18 to 2.26 Å and 1 Ba at 2.71 to 2.82 Å", "O4": "2 B at 1.39 and 1.41 Å (126° apart) and 1 Ba at 2.79 Å", "O6": "1 B at 1.35 Å, 1 U at 2.28 Å and 1 Ba at 3.05 Å", "O7": "1 B at 1.36 Å and 2 U at 2.30 and 2.48 Å", "O8": "3 U (1 at 2.07, 1 at 2.32 and 1 at 2.39 Å)", "O9": "1 U at 1.82 Å and 1 Ba at 2.58 Å"}, "shortest_distances_of_other_pairs_Å": {"Ba–B": 3.2, "U–U": 3.76}, "lowest_mixture_of_other_formulas": [{"formula": "BaB4O7", "space_group": "Pnma", "share_of_atoms": 0.4, "formation_energy_eV_per_atom": -2.807, "structure_is_from": "the Materials Project"}, {"formula": "BaU2O7", "space_group": "I4_1/amd", "share_of_atoms": 0.333, "formation_energy_eV_per_atom": -3.376, "structure_is_from": "the Materials Project"}, {"formula": "UO3", "space_group": "I4/mmm", "share_of_atoms": 0.267, "formation_energy_eV_per_atom": -3.24, "structure_is_from": "our own calculations"}], "energy_above_that_mixture_meV_per_atom": -5}, "notes_on_the_results": {"notes": ["DFT reaches this structure both by itself and after a learned potential has taken the relaxation's first steps. No distortion of lower symmetry was looked for, except any that an order of spins or orbitals brings, so the crystal may be unstable against one.", "Through its 8 O, Ba shares edges with 1 Ba, 2 U and 2 B, and corners with 3 U and 1 B. Through its 6 O, U1 shares edges with 2 Ba, and corners with 2 Ba, 2 U (U–O–U 180°) and 2 B. Through its 6 O, U2 shares edges with 2 U, and corners with 4 U (U–O–U 133 to 180°) and 2 B. Through its 7 O, U3 shares edges with 1 Ba and 2 U, and corners with 2 Ba, 1 U and 3 B. Through its 3 O, B1 shares an edge with 1 Ba, and corners with 1 Ba, 2 U and 1 B (B–O–B 126°). Through its 3 O, B2 shares an edge with 1 Ba, and corners with 3 U and 1 B (B–O–B 126°).", "The relaxed crystal is itself among the listed phases, one from OQMD.", "No moments survive from a start with parallel spins.", "The band gap is indirect, from the zone-boundary point k = (0, 0, 0.5) to the zone-boundary point k = (1, 0, 0). The least direct gap lies at the zone-boundary point k = (0, 0, 0.5). Here k is in the reciprocal axes of the conventional cell."]}, "run_times": {"relaxation_and_ground_state": ["The learned potential PET-OMat, first guess at the structure, which DFT may not use (30 atoms): 13 s on 4 vCPUs (AMD EPYC).", "r²SCAN single point, 3 runs (30 atoms): from 15 s (24 k-points, spin-polarised) to 27 s (90 k-points) on 16 vCPUs (Intel Xeon), summing to 63 s.", "r²SCAN single point (30 atoms, 15 k-points): 31 s on 4 vCPUs (Intel Xeon).", "r²SCAN relaxation, 2 runs (30 atoms, 9 steps): 1.7 min (15 k-points) and 1.9 min (24 k-points) on 16 vCPUs (Intel Xeon).", "r²SCAN single point with band energies, 3 runs (30 atoms, 24 k-points): from 10 s (bands at 11 k-points) to 30 s (bands at 66 k-points) on 16 vCPUs (Intel Xeon), summing to 55 s.", "r²SCAN+SOC single point with band energies, 2 runs (30 atoms, 15 k-points): 40 s (bands at 11 k-points) and 52 s (with a search for the band edges over many further k-points) on 16 vCPUs (Intel Xeon).", "Together these used 1.9 vCPU-hours."]}}